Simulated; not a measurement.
{"formula": "C14H10O6U", "space_group": "C2/m", "property": "phonon spectrum", "method": {"name": "harmonic phonons by finite displacements in r²SCAN+rVV10", "program": "The DFT code for the forces and phonopy 4.13 for the interpolation, with our own scripts for the force constants and sums", "known_error": "In our tests of r²SCAN on insulators without moments, the highest optical frequency at Γ, without any longitudinal shift, was typically 1.3% from the measured one (91 crystals) and the entropy at 298 K 1.2% (62), with nine in ten within about 6 and 4%, but one soft polar mode was 30% too low."}, "notes": ["The force constants are from frozen waves at 6 distinct wavevectors, on a superlattice that is at least 10 Å across.", "The LO–TO splitting is from Born charges and ε∞ found by perturbation theory with r²SCAN.", "The sums over the modes are given whether or not the crystal survives to each temperature, and leave out anharmonicity and thermal expansion.", "An instability between the calculated wavevectors could be missed, as could a weak one to a uniform strain.", "The Debye temperature is that of a Debye spectrum with the same mean frequency, and can lie far from the usual one, which rests on the sound waves.", "The dispersion's lines are in the reciprocal axes of the conventional cell, and run from Γ up to the wave that doubles the primitive cell. A point with * is interpolated, which is least sure for the lowest branches, and can make a real mode imaginary. At ζ = 0 the longitudinal modes have their shift for that direction. Only the lowest and the highest modes are listed, and … stands for the rest.", "Wavevectors q are in the reciprocal axes of the conventional cell. After ≡ comes the shortest equivalent one.", "The vibrations are calculated without spin–orbit coupling, which can shift them with such heavy atoms.", "The remaining notes are on the crystal's structure and ground state.", "The gap in r²SCAN+rVV10 is typically 20 to 30% too narrow, by our tests.", "With spin–orbit coupling a gap in r²SCAN+rVV10 is usually too narrow, so it needn't be nearer the real one than the gap without."], "caution": "Some of these results are doubtful; see the notes after them.", "structure": {"cell": {"a": 7.046, "b": 17.527, "c": 5.348, "beta": 98.43}, "sites": [["U", "2a", 0, 0, 0], ["H", "4h", 0, 0.431, 0.5], ["H", "8j", 0.1347, 0.2186, 0.8842], ["H", "8j", 0.1372, 0.3608, 0.8844], ["C", "4h", 0, 0.1262, 0.5], ["C", "4h", 0, 0.2105, 0.5], ["C", "4h", 0, 0.3692, 0.5], ["C", "8j", 0.0762, 0.2504, 0.7173], ["C", "8j", 0.0772, 0.3295, 0.7167], ["O", "4i", 0.2492, 0, 0.1166], ["O", "8j", 0.0492, 0.0914, 0.707]], "relaxed_in": "r²SCAN+rVV10", "starting_structure": "a measured one from the Crystallography Open Database"}, "values": {"has_imaginary_modes": null, "highest_frequency_cm-1": 3208, "optical_frequencies_at_gamma_cm-1": [47, 54, 56, 74, 99, 104, 127, 132, 139, 168, 170, 183, 184, 192, 203, 214, 218, 238, 241, 253, 272, 282, 423, 430, 433, 437, 448, 452, 576, 580, 626, 626, 668, 677, 699, 700, 718, 725, 819, 827, 844, 849, 871, 894, 901, 928, 952, 955, 1020, 1020, 1021, 1022, 1025, 1026, 1047, 1058, 1093, 1096, 1166, 1172, 1174, 1183, 1193, 1209, 1325, 1342, 1376, 1380, 1404, 1434, 1446, 1458, 1489, 1493, 1513, 1522, 1615, 1616, 1628, 1632, 3174, 3175, 3176, 3176, 3190, 3192, 3202, 3202, 3207, 3208], "frequencies_at_zone_boundary_cm-1": {"q = (1, 0, 0) ≡ (0, 1, 0)": [17, 22, 37, 41, 59, 73, 78, 100, 107, 124, 136, 143, 156, 169, 173, 182, 190, 207, 209, 215, 239, 241, 269, 279, 287, 428, 431, 436, 438, 448, 452, 576, 580, 626, 626, 672, 677, 696, 701, 717, 728, 821, 824, 846, 852, 870, 894, 903, 928, 950, 956, 1020, 1021, 1022, 1022, 1025, 1026, 1049, 1058, 1092, 1098, 1165, 1174, 1175, 1182, 1196, 1208, 1325, 1342, 1375, 1381, 1425, 1450, 1456, 1460, 1483, 1497, 1514, 1522, 1614, 1617, 1630, 1631, 3175, 3175, 3175, 3176, 3190, 3192, 3202, 3202, 3207, 3208], "q = (1/2, 1/2, 0)": [22, 25, 45, 50, 62, 75, 81, 82, 101, 127, 135, 137, 158, 166, 167, 189, 196, 206, 215, 218, 239, 242, 255, 276, 280, 426, 432, 432, 437, 450, 450, 578, 578, 626, 626, 670, 675, 698, 702, 725, 729, 822, 825, 843, 851, 867, 897, 898, 949, 954, 955, 1020, 1021, 1022, 1022, 1024, 1027, 1052, 1052, 1095, 1097, 1166, 1173, 1178, 1179, 1198, 1201, 1334, 1334, 1378, 1378, 1411, 1440, 1449, 1456, 1488, 1495, 1517, 1518, 1616, 1616, 1630, 1631, 3174, 3175, 3175, 3176, 3190, 3192, 3202, 3202, 3208, 3208], "q = (0, 0, 1/2)": [31, 54, 58, 60, 71, 85, 85, 87, 111, 113, 124, 130, 130, 147, 172, 182, 200, 216, 220, 231, 238, 247, 261, 270, 300, 412, 415, 423, 431, 446, 446, 573, 603, 629, 631, 667, 676, 710, 713, 739, 746, 828, 836, 850, 852, 855, 861, 868, 933, 969, 972, 997, 1000, 1019, 1022, 1037, 1041, 1045, 1057, 1095, 1102, 1167, 1176, 1177, 1180, 1189, 1194, 1326, 1344, 1382, 1382, 1399, 1410, 1458, 1469, 1498, 1511, 1519, 1591, 1618, 1623, 1631, 1632, 3171, 3171, 3180, 3180, 3190, 3191, 3202, 3203, 3207, 3207], "q = (1/2, 1/2, 1/2)": [35, 48, 53, 65, 68, 76, 78, 94, 100, 118, 130, 130, 132, 161, 170, 186, 198, 211, 220, 231, 235, 248, 258, 277, 293, 414, 414, 424, 429, 446, 447, 575, 601, 630, 630, 668, 674, 711, 712, 743, 745, 830, 833, 849, 851, 855, 865, 866, 936, 968, 972, 998, 999, 1019, 1022, 1038, 1041, 1050, 1051, 1099, 1101, 1168, 1177, 1178, 1178, 1190, 1191, 1335, 1336, 1382, 1382, 1402, 1407, 1459, 1467, 1500, 1515, 1515, 1581, 1618, 1626, 1630, 1632, 3171, 3171, 3180, 3180, 3190, 3191, 3203, 3203, 3207, 3208], "q = (1, 0, 1/2) ≡ (0, 1, 1/2)": [37, 43, 46, 63, 64, 69, 82, 83, 108, 111, 129, 136, 138, 168, 173, 192, 201, 202, 220, 230, 232, 248, 255, 284, 287, 412, 415, 423, 430, 443, 450, 576, 599, 629, 631, 667, 674, 711, 711, 737, 750, 831, 833, 850, 852, 856, 861, 868, 932, 968, 973, 998, 999, 1020, 1022, 1038, 1040, 1045, 1058, 1097, 1100, 1168, 1174, 1176, 1180, 1188, 1195, 1328, 1343, 1381, 1383, 1406, 1406, 1457, 1469, 1500, 1510, 1520, 1579, 1616, 1630, 1632, 1635, 3170, 3172, 3180, 3180, 3190, 3192, 3203, 3203, 3207, 3208]}, "dispersion_cm-1": {"(ζ, 0, 0)": {"ζ = 0": [0, 0, 0, 47, 54, 56, 74, 99, 104, 127, 133, 139, 168, 170, 183, 184, 192, "…", 3192, 3202, 3202, 3207, 3208], "ζ = 1/2*": [25, 30, 35, 52, 61, 75, 81, 83, 102, 127, 136, 136, 160, 165, 167, "…", 3192, 3202, 3202, 3208, 3208], "ζ = 1": [17, 22, 37, 41, 59, 73, 78, 100, 107, 124, 136, 143, 156, 169, 173, "…", 3192, 3202, 3202, 3207, 3208]}, "(0, ζ, 0)": {"ζ = 0": [0, 0, 0, 47, 54, 56, 74, 99, 104, 129, 132, 139, 168, 170, 183, 184, 192, "…", 3192, 3202, 3202, 3207, 3208], "ζ = 1/2*": [9, 20, 39, 42, 47, 66, 77, 99, 105, 127, 136, 138, 161, 169, 181, "…", 3192, 3202, 3202, 3207, 3208], "ζ = 1": [17, 22, 37, 41, 59, 73, 78, 100, 107, 124, 136, 143, 156, 169, 173, "…", 3192, 3202, 3202, 3207, 3208]}, "(0, 0, ζ)": {"ζ = 0": [0, 0, 0, 47, 54, 56, 74, 99, 104, 127, 133, 139, 168, 177, 183, 184, 192, "…", 3192, 3202, 3202, 3207, 3208], "ζ = 1/4*": [21, 35, 48, 59, 61, 76, 82, 85, 101, 120, 135, 146, 152, 166, 172, "…", 3192, 3202, 3203, 3207, 3208], "ζ = 1/2": [31, 54, 58, 60, 71, 85, 85, 87, 111, 113, 123, 130, 130, 147, 172, 182, "…", 3190, 3191, 3202, 3203, 3207, 3207]}}, "density_of_states": {"bin_width_cm-1": 200, "percent_of_modes": [18, 9, 8, 9, 11, 16, 5, 9, 4, 0, 0, 0, 0, 0, 0, 6, 4]}, "mean_frequency_cm-1": 1022, "mean_frequency_by_element_cm-1": {"U": 136, "H": 1665, "C": 866, "O": 462}, "debye_temperature_of_the_mean_frequency_K": 1961, "widest_gap_cm-1": 1535, "branch_groups": [{"branches": 25, "range_cm-1": [0, 300], "kinetic_energy_percent": {"C": 42, "O": 41, "U": 11}}, {"branches": 6, "range_cm-1": [412, 452], "kinetic_energy_percent": {"C": 61, "O": 23, "H": 16}}, {"branches": 2, "range_cm-1": [573, 603], "kinetic_energy_percent": {"O": 61, "C": 34}}, {"branches": 2, "range_cm-1": [626, 631], "kinetic_energy_percent": {"C": 92}}, {"branches": 2, "range_cm-1": [667, 677], "kinetic_energy_percent": {"C": 70, "O": 25}}, {"branches": 4, "range_cm-1": [696, 750], "kinetic_energy_percent": {"C": 57, "H": 38}}, {"branches": 2, "range_cm-1": [819, 836], "kinetic_energy_percent": {"C": 63, "H": 33}}, {"branches": 5, "range_cm-1": [843, 903], "kinetic_energy_percent": {"O": 37, "H": 34, "C": 29}}, {"branches": 3, "range_cm-1": [928, 973], "kinetic_energy_percent": {"H": 47, "O": 29, "C": 20}}, {"branches": 8, "range_cm-1": [997, 1058], "kinetic_energy_percent": {"H": 50, "C": 50}}, {"branches": 2, "range_cm-1": [1092, 1102], "kinetic_energy_percent": {"H": 63, "C": 37}}, {"branches": 6, "range_cm-1": [1165, 1209], "kinetic_energy_percent": {"H": 66, "C": 26}}, {"branches": 2, "range_cm-1": [1325, 1344], "kinetic_energy_percent": {"H": 73, "C": 26}}, {"branches": 2, "range_cm-1": [1375, 1383], "kinetic_energy_percent": {"C": 96}}, {"branches": 4, "range_cm-1": [1399, 1470], "kinetic_energy_percent": {"C": 64, "O": 19, "H": 17}}, {"branches": 4, "range_cm-1": [1483, 1591], "kinetic_energy_percent": {"C": 67, "H": 25}}, {"branches": 4, "range_cm-1": [1614, 1635], "kinetic_energy_percent": {"C": 90}}, {"branches": 4, "range_cm-1": [3170, 3180], "kinetic_energy_percent": {"H": 92}}, {"branches": 2, "range_cm-1": [3189, 3192], "kinetic_energy_percent": {"H": 91}}, {"branches": 4, "range_cm-1": [3202, 3208], "kinetic_energy_percent": {"H": 92}}], "zero_point_energy_meV_per_atom": 190.1, "vibrational_free_energy_meV_per_atom": {"50 K": 190, "100 K": 188, "200 K": 182, "298 K": 172, "600 K": 120, "1000 K": 12}, "vibrational_entropy_J_per_K_mol_atoms": {"50 K": 1.7, "100 K": 4.1, "200 K": 8.3, "298 K": 11.8, "600 K": 21.0, "1000 K": 30.4}, "isochoric_heat_capacity_J_per_K_mol_atoms": {"50 K": 2.4, "100 K": 4.6, "200 K": 7.6, "298 K": 10.2, "600 K": 16.3, "1000 K": 20.1}, "isochoric_specific_heat_at_298_K_J_per_g_K": 0.618, "mean_on_site_force_constant_N_per_m": {"U": 776, "H": 230, "C": 799, "O": 351}, "rms_displacement_along_one_axis_at_298_K_Å": null, "rms_displacement_along_one_axis_at_0_K_Å": null, "rms_displacement_by_axis_at_298_K_Å": null}, "ground_state": {"method": "r²SCAN+rVV10", "program": "dft", "energy_above_hull_meV_per_atom": 181, "magnetic_order": "none"}, "notes_on_the_results": {"notes": ["The optical frequencies at Γ are without the shift of the longitudinal modes, which takes none above the highest.", "The zone's boundary is listed only where a wave doubles the cell. The softest mode there has 65% of its kinetic energy on U and 25% on O, and moves the atoms mostly along a.", "A mode at Γ or on the zone's boundary is too soft, beside the calculation's noise, to be sure of its frequency or that it's real, so the displacements are unsettled and may be far off, and the sums at 50 to 200 K are less sure than the rest.", "The remaining notes are on the crystal's structure and ground state.", "Its volume ends 7% smaller and its cell's a ends 8% shorter than in the measured structure from which it began. The calculation leaves out thermal and zero-point expansion."]}, "run_times": {"this_property": ["r²SCAN+rVV10 single point, 228 runs: from 10 s (31 atoms, 80 k-points) to 44 s (62 atoms, 40 k-points) on 16 vCPUs, summing to 99 min.", "r²SCAN DFPT permittivity and Born charges with their ground state (31 atoms, 48 k-points, 96-point k-mesh for the field's response in a reduced basis, 256-point k-mesh for the sum of the electric susceptibility): 4.4 min on 16 vCPUs (AMD EPYC).", "phonopy, phonon spectrum and thermal properties from given force constants (31 atoms): 21 s on 4 vCPUs (AMD EPYC).", "phonopy, phonon density of states from given force constants (31 atoms): 10 s on 4 vCPUs (AMD EPYC).", "phonopy, phonon dispersion from given force constants (31 atoms): 3 s on 4 vCPUs (AMD EPYC).", "Together these used 28 vCPU-hours."]}}